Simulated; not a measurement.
{"material": "amorphous SiO₂/largely crystalline HfO₂ with an oxide layer of 75% Ta and 25% Sn", "family": "dipole layers between amorphous silica and largely crystalline hafnia", "design": {"dopant": "Ta", "codopant": "Sn", "share": 25}, "added_cations_1e14_per_cm2": {"Sn": 1.81, "Ta": 5.44}, "method": "Learned potentials made this structure. NEP89 quenched the two films, and PET-MAD relaxed them, and then, with every mass set to 25 u, melted the middle of the stack at 5000 K, held it at 3200 K for 4.5 ps, cooled it to 1400 K in 9 ps and then to 100 K, and relaxed it. r²SCAN at 500 eV (PAW, Γ point, dipole correction) then relaxed it for up to 12 steps, towards 0.12 eV/Å. Atoms tagged 0 stayed where the potentials put them, and those tagged 2 moved as one body. The undoped stacks' and crystalline oxides' values were calculated beforehand in the DFT code, with the same PAW files. A threshold shift is the vacuum step of a blank, which is the same stack with a layer of HfO₂, less this stack's.", "check_against_measurements": "This method missed its check: for six elements, differences between mean shifts were 0.32 V off, where 0.25 was allowed and predicting no change gives 0.44. That supports a large change's direction, and not its size. The other quantities are unchecked. No measured shift was compared for Sn.", "limits": "There is no silicon channel, gate metal or fixed charge, and the layer was put at the interface by hand. The potentials have no explicit long-range electrostatics. PET-MAD's energies favour large dipoles more than r²SCAN's do, so it probably exaggerates differences between layers. The slab's free faces can set its gap. The melt's height is fixed by an assumed volume for each oxide, which the added thickness mostly repeats.", "note": "This is one small glass. Its step scatters from glass to glass by 0.6 to 1.2 V, depending on the layer, so only the mean of many is a prediction. A state's shares are as the DFT code divides it among the atoms, and another division would give other shares.", "zero_of_the_shifts": "The blank only adds HfO₂ to HfO₂, which should shift nothing, yet its vacuum step lies 0.26 ± 0.05 V from that of the stack with no layer, for an unknown cause. So the zero of these shifts is unsure by about that much, and those from the blank were mostly more negative than the measured ones. This layer's mean shift is negative from the blank and positive from the stack with no layer, so the calculation doesn't show which way it moves a threshold.", "threshold_shift_of_all_cells_V": {"mean": -0.155, "standard_error": 0.073, "cells": 118, "mean_from_the_stack_with_no_layer": 0.145}, "r2SCAN": {"vacuum_step_hafnia_less_silica_eV": -1.096, "slab_gap_eV": 3.214, "highest_filled_state_shares": {"O": 0.95, "Si": 0.0, "Hf": 0.05, "Ta": 0.0, "Sn": 0.0}, "lowest_empty_state_shares": {"O": 0.49, "Si": 0.01, "Hf": 0.13, "Ta": 0.09, "Sn": 0.28}, "threshold_shift_V": -0.318, "largest_force_left_eV_per_angstrom": 0.099, "dopants": {"Sn": {"effective_coordination_number": 5.15, "oxygen_bond_angstrom": 2.048, "share_of_its_oxygens_on_Si": 0.0, "share_of_its_oxygens_on_Hf": 1.0}, "Ta": {"effective_coordination_number": 4.86, "oxygen_bond_angstrom": 1.916, "share_of_its_oxygens_on_Si": 0.44, "share_of_its_oxygens_on_Hf": 0.44}}, "Si_O_Si_bridges": 42, "oxygens_on_one_Si": 12, "O_O_bonds": 0}, "structure_from_the_learned_potentials": {"cell_angstrom": [10.5, 10.5, 30.0], "elements": "O O O O O Si Si O Si Si Si O Si Si O O O Si O Si Si O O Si Si Si O O O O O Si O O O O O O O O Si O O O Si O O O O O O O O Si O O O Si Si O Si Si Si O Si O Si O O O O O Hf O O O Hf O Hf O O O O O O O Hf O O O Hf Hf O O O O Hf O O O O O O Hf Hf O Hf O Hf O O Hf O O Hf Hf O O Hf O Hf O Hf O Hf O Hf O O Hf O Hf O O Hf O O O O O O O Hf Hf O Ta O Ta Ta O O O Ta O Sn O O O Sn O O O O O O O Ta Ta O O O", "tags": "101011000000111100101101001100010011001110100001010111001011010010110110211222221212112212212221212111111112222111222112211211122212121221211211111111111111111111111111111", "positions_angstrom": [[9.39, 7.392, 10.417], [6.463, 9.793, 5.491], [8.023, 2.569, 15.594], [7.145, 3.904, 5.872], [6.786, 3.725, 13.306], [9.248, 0.844, 9.203], [5.062, 9.721, 6.329], [4.737, 3.018, 6.415], [2.286, 0.317, 6.408], [1.471, 7.931, 7.678], [6.609, 5.971, 8.764], [3.157, 4.156, 8.145], [2.79, 5.252, 12.364], [8.537, 6.101, 10.925], [1.16, 8.149, 9.257], [4.325, 4.756, 12.63], [5.326, 6.929, 8.39], [5.747, 4.28, 6.606], [4.26, 7.393, 14.65], [3.699, 2.698, 7.605], [10.455, 8.587, 10.234], [5.143, 2.724, 11.309], [3.79, 0.089, 5.772], [5.262, 3.433, 12.76], [8.681, 3.822, 6.44], [6.807, 9.943, 8.758], [9.695, 9.962, 9.896], [4.738, 8.494, 12.117], [4.597, 8.189, 6.219], [6.177, 4.528, 8.157], [0.676, 4.201, 8.784], [4.1, 1.897, 10.367], [8.748, 3.639, 8.06], [8.982, 10.395, 5.552], [2.774, 6.861, 12.513], [7.009, 6.039, 10.326], [1.889, 9.407, 7.12], [8.011, 6.479, 8.043], [9.734, 2.189, 9.973], [7.62, 0.815, 9.132], [2.17, 4.015, 9.511], [4.516, 2.015, 8.824], [0.752, 0.819, 18.75], [9.978, 0.842, 7.768], [9.97, 1.032, 6.152], [5.452, 10.163, 7.868], [8.366, 7.775, 5.729], [2.585, 2.58, 10.282], [2.732, 6.909, 7.425], [0.69, 8.999, 11.622], [0.962, 0.732, 5.544], [1.861, 4.661, 13.566], [4.225, 0.344, 10.871], [3.735, 7.931, 13.253], [9.45, 2.54, 5.793], [2.49, 1.681, 7.282], [8.459, 6.212, 12.526], [7.912, 9.303, 6.07], [5.373, 9.795, 11.4], [6.317, 9.288, 10.158], [9.066, 6.73, 6.784], [7.262, 3.895, 14.894], [4.341, 6.862, 7.08], [4.889, 5.607, 6.175], [7.352, 10.336, 13.72], [9.337, 5.275, 6.102], [9.723, 3.692, 9.342], [8.262, 8.968, 13.555], [0.046, 7.358, 7.114], [2.328, 5.024, 10.79], [9.252, 4.724, 10.482], [7.828, 9.237, 7.704], [9.406, 9.414, 22.969], [1.385, 5.819, 20.356], [3.527, 7.695, 18.964], [0.018, 0.664, 22.69], [6.737, 7.664, 24.06], [5.586, 2.414, 24.499], [4.146, 2.412, 22.98], [2.778, 9.406, 24.442], [8.757, 9.451, 20.748], [0.334, 5.914, 24.505], [8.562, 1.613, 18.47], [5.586, 5.917, 24.499], [1.285, 2.436, 20.689], [6.11, 0.424, 19.289], [6.738, 4.165, 24.065], [2.776, 5.909, 24.453], [3.92, 5.926, 20.838], [0.019, 4.162, 22.693], [9.403, 2.414, 22.972], [2.264, 7.55, 20.506], [2.741, 0.662, 22.494], [5.266, 4.162, 22.684], [2.777, 2.404, 24.458], [1.012, 9.305, 16.782], [9.404, 5.914, 22.968], [3.809, 2.204, 20.775], [0.334, 2.411, 24.509], [1.514, 3.727, 18.553], [3.866, 9.553, 20.866], [6.724, 2.644, 20.352], [4.354, 6.117, 17.136], [4.77, 9.316, 19.05], [2.492, 4.142, 20.26], [6.748, 5.586, 19.908], [8.829, 5.791, 17.212], [5.268, 7.66, 22.674], [4.149, 5.91, 22.979], [2.744, 7.65, 22.494], [8.025, 2.418, 24.437], [8.054, 7.597, 20.238], [2.716, 9.15, 13.674], [0.431, 0.259, 14.096], [1.486, 7.659, 24.079], [1.484, 4.159, 24.085], [7.994, 4.164, 22.48], [0.036, 7.559, 13.976], [4.984, 6.077, 19.092], [7.994, 0.668, 22.48], [6.735, 0.665, 24.063], [7.946, 9.617, 18.114], [1.852, 0.564, 17.079], [8.025, 9.415, 24.43], [2.201, 0.535, 20.435], [9.218, 2.406, 20.8], [7.943, 0.785, 20.214], [2.741, 4.152, 22.501], [0.335, 9.412, 24.506], [4.151, 9.41, 22.971], [9.095, 7.529, 16.032], [1.486, 0.66, 24.081], [4.286, 4.111, 19.012], [0.022, 7.665, 22.685], [8.044, 4.237, 20.398], [5.586, 9.414, 24.493], [8.026, 5.918, 24.432], [0.74, 2.154, 16.163], [7.996, 7.662, 22.478], [9.086, 4.292, 18.614], [9.078, 5.956, 20.926], [5.264, 0.664, 22.678], [10.487, 2.643, 19.069], [7.328, 0.736, 17.026], [10.281, 3.198, 14.085], [8.484, 7.158, 14.174], [6.12, 7.977, 19.724], [0.879, 9.082, 13.442], [5.447, 7.237, 16.187], [9.209, 0.263, 16.176], [5.847, 4.033, 15.658], [1.265, 9.268, 20.469], [9.642, 1.573, 14.788], [2.954, 3.786, 15.94], [5.1, 2.273, 19.271], [3.317, 0.43, 18.632], [6.729, 7.2, 14.688], [0.191, 5.131, 16.238], [9.638, 8.972, 17.316], [5.58, 1.999, 17.288], [4.594, 2.435, 13.881], [9.323, 7.324, 18.579], [5.268, 8.861, 17.081], [3.414, 1.072, 15.948], [6.716, 0.036, 15.192], [8.266, 5.162, 15.158], [1.138, 3.966, 15.241], [4.407, 2.664, 15.748], [6.896, 6.37, 17.288], [8.458, 1.013, 13.438], [6.278, 0.003, 12.528]]}, "structure_after_r2SCAN": {"cell_angstrom": [10.5, 10.5, 30.0], "elements": "O O O O O Si Si O Si Si Si O Si Si O O O Si O Si Si O O Si Si Si O O O O O Si O O O O O O O O Si O O O Si O O O O O O O O Si O O O Si Si O Si Si Si O Si O Si O O O O O Hf O O O Hf O Hf O O O O O O O Hf O O O Hf Hf O O O O Hf O O O O O O Hf Hf O Hf O Hf O O Hf O O Hf Hf O O Hf O Hf O Hf O Hf O Hf O O Hf O Hf O O Hf O O O O O O O Hf Hf O Ta O Ta Ta O O O Ta O Sn O O O Sn O O O O O O O Ta Ta O O O", "tags": "101011000000111100101101001100010011001110100001010111001011010010110110211222221212112212212221212111111112222111222112211211122212121221211211111111111111111111111111111", "positions_angstrom": [[9.426, 7.4, 10.438], [6.463, 9.793, 5.491], [7.818, 2.7, 15.455], [7.145, 3.904, 5.872], [6.652, 3.878, 13.221], [9.237, 0.85, 9.2], [5.062, 9.721, 6.329], [4.737, 3.018, 6.415], [2.286, 0.317, 6.408], [1.471, 7.931, 7.678], [6.609, 5.971, 8.764], [3.157, 4.156, 8.145], [2.696, 5.378, 12.252], [8.543, 6.12, 10.924], [1.167, 8.166, 9.258], [4.219, 4.868, 12.519], [5.326, 6.929, 8.39], [5.747, 4.28, 6.606], [4.196, 7.363, 14.521], [3.699, 2.698, 7.605], [10.468, 8.616, 10.24], [5.098, 2.788, 11.25], [3.79, 0.089, 5.772], [5.15, 3.549, 12.67], [8.681, 3.822, 6.44], [6.807, 9.943, 8.758], [9.655, 9.947, 9.857], [4.66, 8.569, 12.082], [4.597, 8.189, 6.219], [6.177, 4.528, 8.157], [0.676, 4.201, 8.784], [4.057, 1.928, 10.349], [8.748, 3.639, 8.06], [8.982, 10.395, 5.552], [2.668, 6.982, 12.4], [7.017, 6.06, 10.318], [1.889, 9.407, 7.12], [8.011, 6.479, 8.043], [9.734, 2.193, 9.97], [7.608, 0.821, 9.13], [2.159, 4.042, 9.482], [4.516, 2.015, 8.824], [0.324, 0.954, 18.454], [9.978, 0.842, 7.768], [9.97, 1.032, 6.152], [5.452, 10.163, 7.868], [8.366, 7.775, 5.729], [2.555, 2.624, 10.272], [2.732, 6.909, 7.425], [0.693, 9.132, 11.6], [0.962, 0.732, 5.544], [1.713, 4.78, 13.398], [4.14, 0.371, 10.82], [3.634, 8.008, 13.191], [9.45, 2.54, 5.793], [2.49, 1.681, 7.282], [8.418, 6.249, 12.517], [7.912, 9.303, 6.07], [5.297, 9.827, 11.317], [6.264, 9.267, 10.12], [9.066, 6.73, 6.784], [7.076, 4.053, 14.811], [4.341, 6.862, 7.08], [4.889, 5.607, 6.175], [7.316, 10.437, 13.516], [9.337, 5.275, 6.102], [9.722, 3.698, 9.344], [8.282, 9.111, 13.35], [0.046, 7.358, 7.114], [2.284, 5.118, 10.687], [9.252, 4.74, 10.474], [7.828, 9.237, 7.704], [8.736, 9.554, 22.746], [0.782, 5.948, 20.119], [2.975, 7.804, 18.718], [-0.651, 0.804, 22.467], [6.068, 7.803, 23.837], [4.916, 2.553, 24.276], [3.477, 2.552, 22.757], [2.108, 9.545, 24.219], [8.176, 9.587, 20.555], [-0.336, 6.054, 24.282], [8.09, 1.678, 18.321], [4.917, 6.057, 24.276], [0.696, 2.537, 20.486], [5.599, 0.473, 19.166], [6.069, 4.304, 23.842], [2.107, 6.048, 24.23], [3.27, 6.042, 20.639], [-0.65, 4.302, 22.47], [8.734, 2.554, 22.749], [1.664, 7.671, 20.25], [2.071, 0.802, 22.271], [4.597, 4.302, 22.461], [2.108, 2.544, 24.235], [0.811, 9.428, 16.636], [8.735, 6.054, 22.745], [3.226, 2.341, 20.585], [-0.335, 2.551, 24.286], [0.943, 3.853, 18.353], [3.26, 9.681, 20.625], [6.139, 2.774, 20.087], [4.266, 6.284, 16.962], [4.255, 9.391, 18.854], [1.899, 4.264, 20.054], [6.174, 5.636, 19.536], [8.709, 5.984, 17.103], [4.598, 7.8, 22.451], [3.48, 6.05, 22.756], [2.074, 7.79, 22.271], [7.356, 2.557, 24.214], [7.551, 7.772, 19.929], [2.638, 9.22, 13.686], [0.312, 0.401, 14.128], [0.817, 7.799, 23.856], [0.815, 4.299, 23.862], [7.324, 4.304, 22.257], [-0.03, 7.673, 13.872], [4.387, 6.143, 18.939], [7.324, 0.808, 22.257], [6.065, 0.804, 23.84], [7.594, 9.638, 17.86], [1.53, 0.754, 16.824], [7.356, 9.554, 24.207], [1.654, 0.661, 20.203], [8.625, 2.564, 20.605], [7.36, 0.942, 20.074], [2.072, 4.291, 22.278], [-0.334, 9.551, 24.284], [3.481, 9.55, 22.748], [9.044, 7.716, 15.907], [0.817, 0.8, 23.858], [3.694, 4.18, 18.803], [-0.648, 7.804, 22.462], [7.472, 4.363, 20.153], [4.917, 9.554, 24.27], [7.356, 6.057, 24.209], [0.506, 2.381, 15.983], [7.326, 7.801, 22.255], [8.627, 4.418, 18.425], [8.432, 6.114, 20.686], [4.595, 0.804, 22.455], [9.945, 2.722, 18.879], [6.991, 0.77, 16.829], [10.051, 3.397, 13.951], [8.414, 7.326, 14.091], [5.572, 8.067, 19.532], [0.798, 9.225, 13.435], [5.368, 7.475, 16.083], [8.999, 0.464, 16.107], [5.646, 4.162, 15.557], [0.686, 9.408, 20.154], [9.454, 1.751, 14.67], [2.732, 3.974, 15.814], [4.504, 2.309, 19.053], [2.924, 0.699, 18.436], [6.665, 7.58, 14.591], [0.019, 5.373, 16.061], [9.435, 9.184, 17.235], [5.262, 2.088, 17.128], [4.44, 2.554, 13.761], [9.134, 7.534, 18.484], [4.951, 9.104, 16.906], [3.122, 1.258, 15.743], [6.607, 0.108, 14.958], [8.044, 5.342, 15.096], [0.93, 4.172, 15.073], [4.168, 2.828, 15.606], [6.858, 6.744, 17.128], [8.377, 1.152, 13.258], [6.235, 0.105, 12.351]]}, "run_times": ["melt and quench of 2 cells with the learned potential PET-MAD, 64 runs (171 atoms): 2,475 to 5,397 s each on 4 vCPUs (AMD EPYC, Intel Xeon).", "r²SCAN relaxation, 128 runs (171 atoms): 139 to 2,448 s each on 16 vCPUs (AMD EPYC, Intel Xeon).", "HSE06 single point, 4 runs (171 atoms): 484 to 1,053 s each on 16 vCPUs (AMD EPYC, Intel Xeon)."]}